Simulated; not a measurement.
{"formula": "Na2Ru(OH)6", "space_group": "P-3", "property": "electric field gradients and quadrupole couplings", "method": {"name": "r²SCAN+rVV10", "program": "dft", "known_error": "In our tests on 74 crystals, none a known magnet or with a U, 83 quadrupole couplings lay typically 10% from the measured ones, but small ones can be far off, and in four salts with nearly degenerate d orbitals Fe's Mössbauer splittings were mostly 1.6 to 3 times too large."}, "notes": ["The gradients are for atoms at rest. Vzz is the tensor's principal value of largest size. A coupling is the size of eQVzz/h, for the isotope's tabulated quadrupole moment Q (Stone, IAEA, INDC(NDS)-0833, 2021).", "The gradients are those of the magnetic state, whose order, uneven filling of the orbitals or slight distortion can give a site a gradient or an asymmetry that the structure's symmetry forbids. Where it makes a site's atoms differ, the largest is given. An NQR line leaves out the hyperfine field of that order, which would split it.", "Our tests had no ²H. Where water or a CH₃, NH₃ or NH₄ group turns, a measured coupling is an average, and can be far smaller.", "The remaining notes are on the crystal's structure and ground state.", "Without a U, the gap in r²SCAN+rVV10 of a compound with moments on an open d shell can be several times too narrow.", "r²SCAN+rVV10 can choose the wrong magnetic order, or give one to a crystal that really has none."], "caution": "The crystal's structure or ground state is in some doubt; see the notes after the results.", "values": {"sites": {"Na": {"Vzz_1e21_V_per_m2": 0.86, "asymmetry": 0.0, "Vzz_axis": "along c", "isotope": "23Na", "quadrupole_coupling_size_MHz": 2.16, "highest_NQR_line_MHz": 1.08}, "Ru": {"Vzz_1e21_V_per_m2": -23.5, "asymmetry": 0.02, "isotope": "101Ru", "quadrupole_coupling_size_MHz": 262, "highest_NQR_line_MHz": 78.5}, "O": {"Vzz_1e21_V_per_m2": 10.3, "asymmetry": 0.74, "isotope": "17O", "quadrupole_coupling_size_MHz": 6.37, "highest_NQR_line_MHz": 1.76}, "H": {"Vzz_1e21_V_per_m2": 3.78, "asymmetry": 0.04, "isotope": "2H", "quadrupole_coupling_size_MHz": 0.261, "highest_NQR_line_MHz": 0.198}}}, "structure": {"cell": {"a": 5.801, "c": 4.518}, "sites": [["Na", "2d", "1/3", "2/3", 0.0484], ["Ru", "1a", 0, 0, 0], ["O", "6g", 0.0174, 0.2993, 0.7581], ["H", "6g", 0.1287, 0.3286, 0.5847]], "relaxed_in": "r²SCAN+rVV10", "starting_structure": "a calculated one, made by putting other elements into a structure from the Materials Project or the Crystallography Open Database and relaxing it with the learned potential PET-OMat"}, "ground_state": {"method": "r²SCAN+rVV10", "program": "dft", "energy_above_hull_meV_per_atom": 11, "magnetic_order": "antiferromagnetic"}, "notes_on_the_results": {"notes": ["The remaining notes are on the crystal's structure and ground state.", "The ground state leaves out spin–orbit coupling, which is strong on Ru, and can change or remove the moments, and with them the order and any gap."]}, "run_times": {"this_property": ["r²SCAN+rVV10 single point with electric field gradients (30 atoms, 192 k-points, spin-polarised): 17 min on 16 vCPUs (Intel Xeon)."]}}